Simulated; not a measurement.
{"series": "CCHCCHO*, on the clean faces of conductors", "what_changes": "the face", "about": "These values are gathered from the members' own records, and the series may have further members that aren't given here. A pair of members is compared in the methods that have both. The methods disagree on it if two put it in opposite orders, each by more than any stated margin, and it's otherwise too close to tell if one is within that margin. Signs are counted likewise. A percentage is null where the mean size is within the margin. Agreement between methods doesn't show that they're right.", "quantities": [{"quantity": "the energy of 4 CH4(g) + H2O(g) → CCHCCHO* + 8 H2(g), in eV", "methods_and_checks": ["Plane-wave PAW DFT. rev-vdW-DF2 made the structures and vibrations, from starts that learned potentials proposed, and r²SCAN+rVV10, optB88-vdW and RPBE are single points on those structures. optB88-vdW is close kin to rev-vdW-DF2, so their agreement shows little, and RPBE has no dispersion, so it binds large fragments too weakly. A star marks what is adsorbed. Each fragment is alone in its cell on a clean face, where a film that grows is crowded and rough. Energies are electronic, with no zero-point energy unless they say so. Against 9 binding energies of H, O and small molecules on Ru, Rh and Ir, derived from measurements, the mean absolute error was 0.33 eV (29% of the mean size) in rev-vdW-DF2, 0.49 (43%) in r²SCAN+rVV10, 0.33 (29%) in optB88-vdW and 0.29 (25%) in RPBE. In rev-vdW-DF2, all of them were too strong. RPBE's error is mostly that of NH₃ and two alkanes, which it binds too weakly or not at all. In rev-vdW-DF2, 7 differences between them of over 0.2 eV (0.61 on average) were 25% off, and 100% had the right sign. So rev-vdW-DF2 missed our pass mark (0.2 eV and 25%, with differences under 50% off and 85% right in sign). Trends between faces are barely tested. No measured case had a halogen, a precursor or a large ligand, or was on Mo or a compound."], "members": [{"member": "Mo(321)", "rev-vdW-DF2": 2.57, "r²SCAN+rVV10": 3.0, "optB88-vdW": 2.64, "RPBE": 4.29}, {"member": "Ru(10-11)", "rev-vdW-DF2": 3.56, "r²SCAN+rVV10": 4.05, "optB88-vdW": 3.66, "RPBE": 5.26}, {"member": "Ru(10-15)", "rev-vdW-DF2": 3.6, "r²SCAN+rVV10": 4.03, "optB88-vdW": 3.71, "RPBE": 5.4}], "agreement": {"margin": 0.05, "all methods but RPBE": {"on_each_member's_sign": {"agree": 3, "disagree": 0}, "on_each_pair's_order": {"agree": 2, "disagree": 0, "too_close_to_tell": 1}}, "all methods": {"on_each_member's_sign": {"agree": 3, "disagree": 0}, "on_each_pair's_order": {"agree": 2, "disagree": 0, "too_close_to_tell": 1}}, "r²SCAN+rVV10 against rev-vdW-DF2": {"on_each_member's_sign": {"agree": 3, "disagree": 0}, "on_each_pair's_order": {"agree": 2, "disagree": 0, "too_close_to_tell": 1}, "mean_difference": 0.45, "mean_absolute_difference_as_percent_of_the_mean_size": 13.9, "mean_absolute_difference_in_changes_between_members_as_percent_of_their_mean_size": 5.8}, "optB88-vdW against rev-vdW-DF2": {"on_each_member's_sign": {"agree": 3, "disagree": 0}, "on_each_pair's_order": {"agree": 2, "disagree": 0, "too_close_to_tell": 1}, "mean_difference": 0.0933, "mean_absolute_difference_as_percent_of_the_mean_size": 2.9, "mean_absolute_difference_in_changes_between_members_as_percent_of_their_mean_size": 3.9}, "RPBE against rev-vdW-DF2": {"on_each_member's_sign": {"agree": 3, "disagree": 0}, "on_each_pair's_order": {"agree": 2, "disagree": 0, "too_close_to_tell": 1}, "mean_difference": 1.74, "mean_absolute_difference_as_percent_of_the_mean_size": 53.6, "mean_absolute_difference_in_changes_between_members_as_percent_of_their_mean_size": 9.7}}}]}